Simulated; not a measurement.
{"formula": "TiFeCuAl", "space_group": "F-43m", "property": "orbital make-up of the electronic states", "method": {"name": "r²SCAN, with Löwdin's projections of the states", "program": "our DFT code", "known_error": "In our tests on 61 crystals, our DFT code and VASP agreed within 0.05 eV on a centre and 1 point on a share nine times in ten, but another choice of orbitals often changes a share by 10 to 60% of itself, and typically moves a centre by 0.1 eV, or by 0.3 for an early metal's d and 0.7 for a metal's p."}, "notes": ["Our DFT code projects the states on free atoms' orbitals, made orthogonal by Löwdin's method, and our own script averages over energy, so counts and shares are approximate.", "A shell's centre is the mean energy of the middle 80% of its filled states, over all its element's atoms, and its marks are the means around their 10% and 90% points. Its count includes its share of the bonds, so a formally empty shell has one too.", "Energies are from the Fermi level, and states are counted down to −12 eV, or −17 for Ti 3d and Al 3p. A shell may have gaps between its marks, so its centre is a mean and needn't be a level. Weight in a distant band can pull a mark far out, and the centre too.", "Densities of states are of both spins, and are converged to about 5%, except beside narrow peaks and in dips. Those at the Fermi level are averaged over about 0.1 eV, so beside a steep edge they take in its tail.", "The rest of the states lies in shells that aren't named, such as most elements' outer s, or in no orbital, as between the atoms. Most metals' empty p shells aren't projected on, so their neighbours' counts and shares take in part of that weight.", "The remaining notes are on the crystal's structure and ground state.", "r²SCAN puts the magnetic metals Cr, Fe and Co too low in energy beside many of their compounds, so one that has been made can seem unstable, most of all where that element is among its competing phases.", "r²SCAN can give a metal moments that are too large, or that the real one lacks, and can choose the wrong order."], "caution": "The crystal's structure or ground state is in some doubt; see the notes after the results.", "structure": {"cell": {"a": 5.948}, "sites": [["Ti", "4a", 0, 0, 0], ["Fe", "4c", 0.25, 0.25, 0.25], ["Cu", "4d", 0.75, 0.75, 0.75], ["Al", "4b", 0.5, 0.5, 0.5]], "relaxed_in": "r²SCAN", "starting_structure": "a calculated one from the Open Quantum Materials Database"}, "values": {"filled_shells": {"Ti 3d": {"electrons_per_atom": 3.0, "centre_eV": -1.96, "lower_mark_eV": -4.8, "upper_mark_eV": -0.3}, "Fe 3d": {"electrons_per_atom": 7.0, "centre_eV": -1.72, "lower_mark_eV": -3.6, "upper_mark_eV": -0.7}, "Cu 3d": {"electrons_per_atom": 9.6, "centre_eV": -3.86, "lower_mark_eV": -4.6, "upper_mark_eV": -2.6}, "Al 3p": {"electrons_per_atom": 2.8, "centre_eV": -3.25, "lower_mark_eV": -5.9, "upper_mark_eV": -0.9}}, "states_at_the_fermi_level_per_eV_per_atom": 0.6, "mean_states_per_eV_per_atom_in_ranges_from_the_fermi_level": {"−1.5 to 0 eV": 0.99, "−0.3 to 0 eV": 0.53, "0 to 0.3 eV": 0.51, "0 to 1.5 eV": 0.51}, "shares_at_the_fermi_level_percent": {"Ti 3d": 48, "Fe 3d": 20, "Al 3p": 13, "Cu 3d": 9, "the rest": 10}, "states_at_the_fermi_level_per_eV_per_atom_of_its_element": {"Ti 3d": 1.16, "Fe 3d": 0.47, "Cu 3d": 0.22, "Al 3p": 0.31}}, "ground_state": {"method": "r²SCAN", "program": "our DFT code", "energy_above_hull_meV_per_atom": 31, "magnetic_order": "antiferromagnetic"}, "notes_on_the_results": {"notes": ["Within 1.5 eV of the Fermi level the density of states, per eV and atom and averaged over about 0.1 eV, is highest (1.49) at −1.05 eV. It stays above half of that from −2.53 to −0.43 eV, which reaches beyond those 1.5 eV. Within 1.5 eV of the Fermi level it is lowest (0.34) at +0.35 eV.", "The remaining notes are on the crystal's structure and ground state.", "In its magnetic order, a distortion strains the crystal by up to 0.3%, which is averaged out in the structure that is given."]}, "run_times": {"this_property": ["Our DFT code, r²SCAN single point with density of states (8 atoms, 486 k-points, 2,816-point k-mesh for the density of states, spin-polarised): 61 s on 16 vCPUs (Intel Xeon)."]}}